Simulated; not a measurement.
{"formula": "La", "space_group": "P6_3/mmc", "property": "thermal expansion", "method": {"name": "harmonic phonons by finite displacements in r²SCAN", "program": "Our DFT code for the forces and phonopy 4.13 for the interpolation, with our own scripts for the force constants and sums", "known_error": "In our tests of r²SCAN, 11 of 136 crystals with a measured structure had an imaginary mode, and in 7 crystals whose lowest mode was at 20i to 73i cm⁻¹, VASP's lay within 9 cm⁻¹ of it."}, "notes": ["The electrons are smeared by 0.15 eV, which weakens any anomaly that comes from the Fermi surface.", "In a metal an imaginary mode can depend on the functional: in our test on a compound without moments, one of about 70i cm⁻¹ in r²SCAN was a real 75 in PBEsol.", "The k-points can move a metal's low modes far: in our tests a denser mesh raised one by half in one metal, and made a large imaginary one real in another."], "structure": {"cell": {"a": 3.782, "c": 12.036}, "sites": [["La", "2a", 0, 0, 0], ["La", "2c", "1/3", "2/3", 0.25]], "relaxed_in": "r²SCAN", "starting_structure": "a measured one from the Crystallography Open Database"}, "values": {"mean_linear_expansion_at_300_K_1e-6_per_K": null}, "ground_state": {"method": "r²SCAN", "program": "our DFT code", "energy_above_hull_meV_per_atom": 0, "magnetic_order": "none"}, "notes_on_the_results": {"notes": ["No expansion was calculated, since the quasi-harmonic approximation needs every phonon to be real.", "There are imaginary modes at 1 of the 8 wavevectors that were calculated. The lowest calculated mode is 13i cm⁻¹ at M. It moves the atoms mostly perpendicular to c. So the crystal, as calculated, would probably distort at 0 K, unless zero-point motion prevents it. Heat can make such a structure stable, which harmonic phonons can't show."]}, "run_times": {"this_property": ["Our DFT code, r²SCAN single point, 2 runs (4 atoms): 21 s (1,536 k-points) and 28 s (4,608 k-points) on 4 vCPUs (AMD EPYC).", "Our DFT code, r²SCAN single point, 24 runs: from 36 s (4 atoms, 1,536 k-points) to 3.7 min (8 atoms, 2,304 k-points) on 16 vCPUs (AMD EPYC), summing to 54 min.", "phonopy, phonon spectrum and thermal properties from given force constants (4 atoms): 2 s on 4 vCPUs (AMD EPYC).", "phonopy, phonon density of states from given force constants (4 atoms): 1 s on 4 vCPUs (AMD EPYC).", "Together these used 14 vCPU-hours."]}}